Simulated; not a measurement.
{"formula": "YPd7Sb2", "space_group": "I4/mmm", "property": "optical response and colour of a metal", "method": {"name": "r²SCAN", "program": "dft", "known_error": "In our tests on 21 metals, its reflectance near 633 nm missed the measured one by 4 percentage points in the median, but by 19 to 28 in copper, TiN and AuAl₂, and in an earlier test by 38 in VN."}, "notes": ["The spectrum is that of independent particles, without local fields or spin–orbit coupling. The free electrons' damping isn't calculated, but taken as 0.1 eV. The transitions between bands are smeared by 0.1 eV, and their lifetimes, which would smooth peaks and dips, are left out.", "A reflectance is a flat surface's at normal incidence, and the colour is that of its mirror reflection in daylight. They and ε are means over polarisations. The film is free-standing and has that mean ε, and the sunlight is AM1.5G. The sphere is far smaller than the wavelength, and a value for a range is a mean over photon energy.", "The lowest plasmon is taken as the first energy at which ε₁ rises through zero with an ε₂ under 2, or under 5 if that zero is sharp."], "values": {"unscreened_plasma_energy_of_free_electrons_eV": 4.19, "least_unscreened_plasma_energy_over_polarisations_eV": 4.11, "polarisation_of_plasmon_and_onset": "none, as they are those of the mean ε", "lowest_plasmon_eV": null, "interband_onset_eV": null, "reflectance_percent": {"450 nm": 55, "550 nm": 56, "633 nm": 58, "650 nm": 58}, "permittivity_at_633_nm": {"ε1": -1.2, "ε2": 27}, "interband_ε2": {"0.5 eV": 38, "0.75 eV": 30, "1 eV": 28, "1.25 eV": 21, "1.5 eV": 23, "2 eV": 25, "3 eV": 12, "5 eV": 7.1}, "plasmonic_quality_−ε1/ε2_at_633_nm": 0.04, "colour_CIELAB": {"L*": 80, "a*": 1, "b*": 2, "C*": 3}, "sunlight_absorbed_by_an_opaque_piece_percent": 43, "daylight_through_a_10_nm_film_percent": 21, "width_of_hyperbolic_range_eV": 0.0, "absorption_of_a_small_sphere_in_water_um2_per_um3": {"400 to 700 nm": 16, "700 to 1350 nm": 5.5}, "mean_interband_ε2_from_800_to_2500_nm": 27}, "structure": {"cell": {"a": 4.089, "c": 22.09}, "sites": [["Y", "2a", 0, 0, 0], ["Pd", "2b", 0, 0, 0.5], ["Pd", "4d", 0, 0.5, 0.25], ["Pd", "8g", 0, 0.5, 0.0938], ["Sb", "4e", 0, 0, 0.3298]], "relaxed_in": "r²SCAN", "starting_structure": "a calculated one from the Alexandria database"}, "ground_state": {"method": "r²SCAN", "program": "dft", "energy_above_hull_meV_per_atom": 45, "magnetic_order": "none"}, "notes_on_the_results": {"notes": ["The free electrons' plasma energy is 4.19 eV (4.1 across c and 4.3 along c). The mean ε₁ first rises through zero at 1.18 eV, but with an ε₂ of 22 that is too damped to count as a plasmon. The mean ε has no plasmon up to 24 eV.", "Up to 8 eV, the mean ε₂ of the transitions between bands has a local peak of 27 at 1.8 eV. It is already over 1 at 0.3 eV, the lowest energy that is looked at, so no onset is given.", "At 633 nm, by axis, ε is 0.31 + 23i across c and −4.2 + 33i along c. Depending on the polarisation, it reflects 56% across c and 64% along c, a contrast of 8 points.", "The absorption of a small sphere of it in water has no strong, clear peak between 0.5 and 5 eV, but rises to 65 μm² per μm³ by 5 eV. The sphere's plasmon needs ε₁ near −3.5 and a small ε₂.", "From 1.89 eV to 1.96 eV, ε₁ is negative for one polarisation and positive for another, and that is the widest of several such stretches. But to count as hyperbolic it has to be larger in size than ε₂ in both, and no such range is 0.05 eV wide. Within that stretch it comes nearest at 1.92 eV, where ε is 1.3 + 23i across c and −2.1 + 34i along c."]}, "run_times": {"this_property": ["r²SCAN single point with independent-particle optics (10 atoms, 324 k-points, 162-point k-mesh for the optics, 180 bands, k·p interpolation between the k-points): 2.2 min on 4 vCPUs (AMD EPYC)."]}}